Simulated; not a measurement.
{"formula": "SrLa6In5", "space_group": "Immm", "property": "magnetic ground state among collinear orders", "method": {"name": "r²SCAN", "program": "dft", "known_error": "On metals with no moment on V to Ni or in an f shell in our tests, it told rightly whether a magnet has a net moment or is an antiferromagnet in 4 of 7, gave moments to 7 of 18 that have no magnetic order, and made weak magnets' moments several times too large. Its competing phases and elements may have used any of our builds. Put on one zero, their energies agreed within 0.13 meV per atom in nine of ten, but about one magnetic run in fifty ended in another state."}, "notes": ["The moments are spins alone, and a site's is that within a sphere whose radius is about 0.4 of its atom's shortest bond.", "A label such as La2 counts that element's sites, in the structure's order.", "The polarisation is averaged over about 0.1 eV."], "caution": "Some of these results are doubtful; see the notes after them.", "values": {"magnetic_order": "ferromagnetic", "kind_of_order_is_decided_in_this_method": false, "net_moment_μB_per_formula_unit": 0.92, "magnetisation_T": 0.028, "site_moments_μB": {"La2": 0.12}, "spin_polarisation_at_fermi_level_percent": 14, "list_of_orders": [{"order": "parallel spins", "energy_meV_per_magnetic_atom": 0}, {"order": "no moments", "energy_meV_per_magnetic_atom": 3.1}]}, "structure": {"cell": {"a": 5.86, "b": 7.475, "c": 17.729}, "sites": [["Sr", "2a", 0, 0, 0], ["La", "4h", 0, 0.2119, 0.5], ["La", "8l", 0, 0.2596, 0.1798], ["In", "2d", 0.5, 0, 0.5], ["In", "4i", 0, 0, 0.3312], ["In", "4j", 0.5, 0, 0.1445]], "relaxed_in": "r²SCAN", "starting_structure": "a calculated one from the Alexandria database"}, "ground_state": {"method": "r²SCAN", "program": "dft", "energy_above_hull_meV_per_atom": 72}, "notes_on_the_results": {"notes": ["By their coarse meshes of k-points, the list's energies can be several meV off.", "The magnetic order is undecided, since the lowest states are too close to rank with confidence. One of them has no moments, and the values are for another. DFT often gives a metal weak moments that the real one lacks, so this one's may not be real.", "No state is clearly lower than this one, of those found from seven collinear starts. The list's distances and energies, per magnetic atom, are from rougher runs with fewer k-points, on the structure relaxed from parallel spins. With the two compared states relaxed and with the full k-points, the best other state lies 2.4 meV per magnetic atom higher. One rougher run, whose opposed spins are slight within the atomic spheres, ended 0.1 meV per magnetic atom below parallel spins, and isn't counted among the other states. The atoms that count as magnetic here are 2/3 of the La."]}}